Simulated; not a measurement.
{"formula": "RbZn2(BO3)Br2", "space_group": "R32", "property": "quasiparticle band gap", "method": {"name": "G₀W₀ from r²SCAN with the DFT code's correction for the incomplete basis and the self-energy's off-diagonal terms, without phonons or spin–orbit coupling, but for the values that name the coupling", "program": "The DFT code, with the basis correction and the off-diagonal terms from", "known_error": "In our tests on 8 compounds of Zn, G₀W₀ from r²SCAN with the basis correction and the self-energy's diagonal alone missed 4 measured band gaps by 0.3 eV on average (by 11% in the median) and by 0.6 at worst, and was too wide in 3 and too narrow in 1. It lay from 0.13 eV below to 1.20 eV above the 4 measured optical gaps, which excitons can lower, and differed from them by 18% in the median. Spin–orbit coupling was included in those tests. This record also has the off-diagonal terms, which usually narrow the gaps of Zn's oxides. With them and with spin–orbit coupling, in 3 compounds of Zn, G₀W₀ from r²SCAN missed 3 measured band gaps by 0.2 eV on average (by 9% in the median) and by 0.3 at worst, and was too wide in 2 and too narrow in 1."}, "notes": ["For the gap with spin–orbit coupling, each band edge is moved as the coupling moves it in r²SCAN.", "Excitons absorb light below this gap: by some tens of meV in a covalent semiconductor, by up to several tenths of an eV in an oxide, and by 1 to 4 eV where molecular ions or separate groups, such as NO₂⁻ or VO₄³⁻, hold them.", "Coordinates of k are in the reciprocal axes of the conventional cell."], "values": {"band_gap_eV": 6.94, "gap_type": "indirect", "valence_top_at": "near k = (0.33, 0.33, 0)", "conduction_bottom_at": "Γ", "least_direct_gap_eV": 7.1, "least_direct_gap_at": "Γ", "numerical_error_eV": 0.27, "quasiparticle_weight_at_valence_top": 0.79, "quasiparticle_weight_at_conduction_bottom": 0.86, "gap_between_the_same_states_in_r²SCAN_eV": 4.3, "gap_between_the_same_states_with_bare_exchange_eV": 14.2, "band_gap_with_spin_orbit_eV": 6.93, "gap_type_with_spin_orbit": "indirect, but nearly direct", "least_direct_gap_with_spin_orbit_eV": 6.98}, "measured": ["Measured: optical gap 5.79 eV (UV absorption edge)."], "structure": {"cell": {"a": 4.986, "c": 29.466}, "sites": [["Rb", "3a", 0, 0, 0], ["Zn", "6c", 0, 0, 0.1902], ["B", "3b", 0, 0, 0.5], ["O", "9e", 0.2759, 0, 0.5], ["Br", "6c", 0, 0, 0.2717]], "relaxed_in": "r²SCAN", "starting_structure": "a calculated one from the Open Quantum Materials Database"}, "ground_state": {"method": "r²SCAN", "program": "dft", "energy_above_hull_meV_per_atom": 0, "band_gap_eV": 4.3, "magnetic_order": "none"}, "notes_on_the_results": {"notes": ["On 32 k-points, with the screening and the empty bands cut off at 100 eV, G₀W₀'s gap is an unconverged 6.40 eV between the two states that form the edges with the basis correction, but before the bands mix. Extrapolating the mesh, from 16 and 32 points, changes that by −0.02 eV. The DFT code's own correction for the incomplete basis, taken from two further runs on that finer mesh, one without it and one with it and with the program's own choice of bands and screening cutoff, changes it by +0.67 eV. The self-energy's off-diagonal terms, which let the bands mix, are from one more run on that mesh, and change the gap by −0.12 eV. An edge lies between the mesh's points, where the correction is interpolated. The numerical error is about ±0.27 eV, mostly from the basis. The basis's share of that error isn't measured for this crystal, but is taken as 40% of the correction, and at least 0.25 eV. That of the mixing isn't estimated, and is left out.", "Where r²SCAN mixes Zn's filled 3d levels into the valence top, the off-diagonal terms can undo part of that and raise the top, though no second code has checked by how much.", "The weights Z, the gaps between the same states and any remark on the bands' order are for the states before they mix.", "The compact d levels of Zn converge very slowly with the basis in GW, so where they form a band edge, the gap rests on the DFT code's correction for that basis, and may be off by a few tenths of an eV. Its accuracy isn't established for Zn, where the error may be larger.", "Spin–orbit coupling changes r²SCAN's gap by under 0.02 eV.", "The quasiparticle equation is linearised, but for the off-diagonal terms' effect, which is the difference between its roots with and without them. The weights Z are from the runs without the basis correction.", "The DFT code gives the quasiparticle levels and their correction for the basis, and our own scripts extrapolate them in k-points and interpolate them onto a denser mesh of k-points."]}, "run_times": {"this_property": ["G₀W₀@r²SCAN quasiparticle energies with their ground state, 2 runs (9 atoms, 514 bands, 100 eV screening cutoff): 21 s (16 k-points) and 35 s (32 k-points) on 4 vCPUs.", "r²SCAN single point with band energies, 2 runs (9 atoms, 49 k-points): 7 s (bands at 2 k-points) and 8 s (bands at 4 k-points) on 4 vCPUs (Intel Xeon).", "G₀W₀@r²SCAN quasiparticle energies without the basis correction, with their ground state (9 atoms, 32 k-points, 514 bands, 100 eV screening cutoff): 2.4 min on 4 vCPUs (Intel Xeon).", "G₀W₀@r²SCAN quasiparticle energies with the basis correction, with their ground state (9 atoms, 32 k-points, 296 bands, 101 eV screening cutoff): 2.2 min on 4 vCPUs (Intel Xeon).", "G₀W₀@r²SCAN quasiparticle energies with the basis correction and off-diagonal terms, with their ground state (9 atoms, 32 k-points, 296 bands, 101 eV screening cutoff): 68 s on 4 vCPUs (Intel Xeon).", "r²SCAN+SOC single point with band energies (9 atoms, 49 k-points, with a search for the band edges over many further k-points): 13 s on 16 vCPUs (AMD EPYC).", "Together these used 31 vCPU-minutes."]}}